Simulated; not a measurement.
{"formula": "Cd(NH3)2B6O10N2H6", "space_group": "Fdd2", "property": "surface energy and band edges", "of": {"face": "(0 1 0)", "termination": "H, with 2 H at 0.28 Å, N at 0.59 Å, H at 0.96 Å, H at 1.60 Å and N at 1.81 Å beneath it as cut"}, "method": {"name": "r²SCAN+rVV10 on a slab, with HSE06 for the band edges that are marked so", "program": "dft", "known_error": "In our tests on ten faces, ionisation energies were on average 0.4 eV off in HSE06 and 0.8 in r²SCAN, and up to 1.1 and 1.7 too low (MgO), and seven faces' affinities 0.3 and 0.4 eV off on average, and up to 0.9 and 1.2; the surface energy is untested."}, "notes": ["Layers, chains or molecules can stay where the learned potential left them, with forces under the limit, so the outer atoms' moves are unsure.", "The cut isn't flat, but goes round some atoms.", "The cut breaks only hydrogen bonds, 18.8 H···O (1.83 to 2.00 Å) per nm², for the two new faces together.", "The slab is bare and stoichiometric. A learned potential (PET-OMat) chose its cut and starting positions, from which r²SCAN+rVV10 relaxed it, with its middle held. A reconstruction may have been missed.", "The remaining notes are on the crystal's structure and ground state.", "The gap in r²SCAN+rVV10 is typically 20 to 30% too narrow, by our tests."], "values": {"surface_energy_J_per_m2": 0.57, "cleavage_energy_meV_per_A2": 71.0, "ionisation_energy_eV": 3.73, "electron_affinity_eV": -1.12, "ionisation_energy_hse06_eV": 4.51, "electron_affinity_hse06_eV": -1.63, "tensile_surface_stress_averaged_over_directions_N_per_m": 0.1, "outer_atoms_move_out_from_slab_middle_A": {"H": -0.01}}, "structure": {"cell": {"a": 9.636, "b": 23.421, "c": 8.816}, "sites": [["Cd", "8a", 0, 0, 0.0055], ["B", "16b", 0.0237, 0.0694, 0.7021], ["B", "16b", 0.0474, 0.24, 0.9942], ["B", "16b", 0.0923, 0.2758, 0.7367], ["O", "16b", 0, 0.2514, 0.8362], ["O", "16b", 0.0486, 0.0577, 0.5403], ["O", "16b", 0.0775, 0.2703, 0.5839], ["O", "16b", 0.1186, 0.4379, 0.2497], ["O", "16b", 0.1225, 0.0395, 0.8003], ["N", "16b", 0.0073, 0.416, 0.6354], ["N", "16b", 0.0501, 0.1362, 0.7209], ["H", "16b", 0.0169, 0.3385, 0.1586], ["H", "16b", 0.0371, 0.1204, 0.0923], ["H", "16b", 0.042, 0.1501, 0.8312], ["H", "16b", 0.0464, 0.0713, 0.23], ["H", "16b", 0.1018, 0.3992, 0.943], ["H", "16b", 0.1063, 0.4067, 0.6656]], "relaxed_in": "r²SCAN+rVV10", "starting_structure": "a calculated one from the Materials Project", "slab": {"atoms": 132, "thickness_A": 23.4, "surface_cell": {"a": 6.53, "b": 6.53, "gamma": 95.1}}}, "ground_state": {"method": "r²SCAN+rVV10", "program": "dft", "energy_above_hull_meV_per_atom": 0, "magnetic_order": "none"}, "notes_on_the_results": {"notes": ["The slab's lowest empty level lies 1.5 eV below the crystal's conduction band. It isn't counted as a state of the face, since it is bound by under 0.7 eV, if at all, and so probably spreads into the vacuum.", "Another cut of this face gives 0.51 J/m²."]}, "run_times": {"this_property": ["The learned potential PET-OMat, first guess at the structure, which DFT may not use (66 atoms): 17 s on 4 vCPUs (Intel Xeon).", "The learned potential PET-OMat, screening and relaxations of candidate slabs, 6 runs: from 10 s (at most 128 atoms) to 35 min (at most 200 atoms, 9 faces) on 16 vCPUs (AMD EPYC), summing to 67 min.", "r²SCAN+rVV10 relaxation in a fixed cell, 8 runs (cell with vacuum): from 56 s (66 atoms, 9 k-points, 12 steps) to 4.0 min (330 atoms, 4 k-points, 8 steps) on 16 vCPUs (Intel Xeon), summing to 16 min.", "r²SCAN+rVV10 single point, 15 runs: from 10 s (66 atoms, 4 k-points, cell with vacuum) to 2.7 min (330 atoms, 6 k-points, cell with vacuum) on 16 vCPUs (Intel Xeon), summing to 14 min.", "r²SCAN+rVV10 single point with band energies, 6 runs: from 9 s (66 atoms, 15 k-points, bands at 1 k-point) to 11 min (330 atoms, 6 k-points, bands at 17 k-points, cell with vacuum) on 16 vCPUs (Intel Xeon), summing to 24 min.", "HSE06 single point, 5 runs: from 29 s (66 atoms, 15 k-points) to 3.2 min (198 atoms, 2 k-points, cell with vacuum) on 16 vCPUs, summing to 8.7 min.", "Together these used 34 vCPU-hours.", "These runs were for 4 cuts of its faces together."]}}